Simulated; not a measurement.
{"property": "binding energies and charge levels of a defect pair", "host": "monoclinic HfO₂", "formula": "HfO2", "space_group": "P2_1/c", "defect": "Sn on a site of Hf next to Sr on a site of Hf", "symbol": "Sn_Hf–Sr_Hf", "method": "The defects' values and the gaps are calculated by DFT, and not measured. The main ones are the hybrid HSE06's, with PBE0's and r²SCAN's beside them where those were obtained. The program is the DFT code, a plane-wave PAW code, at 420 eV, with one mean-value k-point in each supercell. In every functional the cell is held at r²SCAN's lattice, and the host's sites and the distances between them are r²SCAN's. At each charge r²SCAN relaxed many starts in the small cell (sites, bonds made or broken, spins and random moves), and the best of those in the main cell. HSE06 then relaxed the best few at the charges that might be stable, with further starts where a carrier might settle on one atom. PBE0, whose gap is wider, relaxed HSE06's lowest states again. Charged cells have Kumagai and Oba's correction (Phys. Rev. B 89, 195205), by our own code, with the static permittivity. Band edges are the perfect crystal's in the same functional, a hybrid's from a coarse mesh plus r²SCAN's change to a fine one, and they aren't shifted to the measured gap. As a check of the size, r²SCAN's lowest structures were relaxed again in the large cell. There is no spin–orbit coupling, dispersion term or vibrational energy. Each run's spin is collinear and fixed. Open shells with no net spin were tried only on dangling bonds in a covalent crystal, or where some moments had turned over by themselves. Holes on separate anions were mostly tried only with parallel spins, so their net spin is undecided.", "known_error": "Against 60 measured levels of pairs, most of them in Si and none a deep one in an oxide, this method's HSE06 missed by 0.09 eV on average and by at most 0.42, so close levels or spins may be in the wrong order, and 14 of the 60 came out metastable or at or beyond a band's edge. Against 18 measured binding energies HSE06 missed by 0.21 eV on average and by at most 0.74, nearly always binding too strongly. Other functionals' values weren't checked against measurements. Levels in wide-gap oxides and nitrides are probably less sure, since they move with the share of exact exchange. The large cell moved about 95% of r²SCAN's levels and bindings by 0.09 eV or less, though it tends to move a layered host's further. Searching 61 defects again, with three times the random moves, found a lower state in HSE06 for 5 of them, by 0.2 to 0.5 eV, and at 7 of 183 stable charges.", "definitions": "The two parts are nearest neighbours of their kinds of site, and an interstitial lies beside its partner or on an atom beside it. A binding energy is the separate parts' energy less the pair's, so it's positive where they attract. At a fixed charge the parts share it in the cheapest way that their counted states allow, which may leave a hole (h⁺) or an electron (e⁻) to the crystal. At a given Fermi level each has its own stable charge, and electrons come and go at that level. A neutral defect is the lowest of its neutral state and its charged ones with their carriers given to the crystal, at the band's edge or self-trapped. Each charge has the lowest sites, shape and spin that were found for it, so a level may join states on unlike sites. Levels are thermodynamic. Stable charges, structures and unlabelled values are HSE06's. A level at or just beyond an edge is of a localised state, and may lie inside the real gap, above all where HSE06's is too narrow. Another functional's values are for the same charges, from its own valence band, and may lie outside its own gap. They're left out where no such state was obtained in it, or its lowest isn't counted. A state isn't counted if a carrier has over 30% of its weight spread on the far half of the atoms, so shallow, hydrogen-like levels are missing, and such a donor or acceptor shows as charged across the gap. Nor is one in which the host breaks down at an extreme charge, by joining its anions with more holes than the parts bring or by further atoms leaving their sites, though most that have a milder charge's shape do count, as do most pairs with v_O at +2. Such states weren't searched in full. A state's energy is its cell's less the perfect cell's, with its electrons exchanged at the valence band's top and no reservoir for its atoms. Its nearest atoms are in Å from its middle. An atom's moment is the spin in its share of the cell, which can be a neighbour's dangling bond's. A small v is a vacancy.", "notes_with_values_in_HSE06_unless_they_name_another_method": ["Some of these results are doubtful; see the notes after them."], "band_gap_eV": {"HSE06": 5.69, "PBE0": 6.45, "r2SCAN": 4.59}, "binding_energies": {"at_fixed_charge": [{"reaction": "Sn_Hf(0) + Sr_Hf(+1) → Sn_Hf–Sr_Hf(+1)", "binding_eV": {"HSE06": 0.31}}, {"reaction": "Sn_Hf(0) + Sr_Hf(0) → Sn_Hf–Sr_Hf(0)", "binding_eV": {"HSE06": 0.43, "PBE0": 0.43, "r2SCAN": 0.37, "r2SCAN_in_the_large_cell": 0.38}}, {"reaction": "Sn_Hf(0) + Sr_Hf(-2) → Sn_Hf–Sr_Hf(-2)", "binding_eV": {"HSE06": 0.2, "PBE0": 0.21, "r2SCAN": 0.17, "r2SCAN_in_the_large_cell": 0.16}}, {"reaction": "Sn_Hf(-2) + Sr_Hf(-2) → Sn_Hf–Sr_Hf(-4)", "binding_eV": {"HSE06": -0.61, "PBE0": -0.6, "r2SCAN": -0.58, "r2SCAN_in_the_large_cell": -0.6}}], "by_fermi_level_in_HSE06": [{"fermi_level": "the host's own trapped hole's", "reaction": "Sn_Hf(+1) + Sr_Hf(+2) + 2 e⁻ → Sn_Hf–Sr_Hf(+1)", "binding_eV": {"HSE06": -0.03}}, {"fermi_level": "mid-gap", "reaction": "Sn_Hf(0) + Sr_Hf(-2) → Sn_Hf–Sr_Hf(-2)", "binding_eV": {"HSE06": 0.2}}, {"fermi_level": "the conduction band's bottom", "reaction": "Sn_Hf(-2) + Sr_Hf(-2) → Sn_Hf–Sr_Hf(-4)", "binding_eV": {"HSE06": -0.61}}], "between_neutral_defects_in_HSE06": {"binding_eV": {"HSE06": 0.43}, "with_their_carriers_in_the_crystal": []}, "further_apart_in_r2SCAN": {"charge": -2, "about": "Some pairings beyond nearest neighbours, on the nearest pair's kinds of site, each relaxed once at its spin, with no search. A negative energy means that it's bound more strongly.", "pairings": [{"sites_apart_Å": 4.54, "energy_above_the_nearest_pair_eV": {"r2SCAN": 0.17}}]}}, "stable_charges_in_HSE06": [1, 0, -2, -4], "charge_transition_levels": [{"transition": "(+1/0)", "above_valence_band_eV": {"HSE06": 0.47}, "below_conduction_band_in_HSE06_eV": 5.22}, {"transition": "(0/-2)", "above_valence_band_eV": {"HSE06": 1.32, "PBE0": 1.7, "r2SCAN": 0.51, "r2SCAN_in_the_large_cell": 0.53}, "below_conduction_band_in_HSE06_eV": 4.37}, {"transition": "(-2/-4)", "above_valence_band_eV": {"HSE06": 4.95, "PBE0": 5.34, "r2SCAN": 4.19, "r2SCAN_in_the_large_cell": 4.2}, "below_conduction_band_in_HSE06_eV": 0.74}], "levels_of_metastable_charges_between": [{"transition": "(0/-1)", "above_valence_band_eV": {"HSE06": 1.32, "PBE0": 1.7, "r2SCAN": 0.34, "r2SCAN_in_the_large_cell": 0.35}, "below_conduction_band_in_HSE06_eV": 4.36}, {"transition": "(-1/-2)", "above_valence_band_eV": {"HSE06": 1.32, "PBE0": 1.7, "r2SCAN": 0.68, "r2SCAN_in_the_large_cell": 0.7}, "below_conduction_band_in_HSE06_eV": 4.37}, {"transition": "(-2/-3)", "above_valence_band_eV": {"HSE06": 5.29, "r2SCAN": 4.5}, "below_conduction_band_in_HSE06_eV": 0.4}, {"transition": "(-3/-4)", "above_valence_band_eV": {"HSE06": 4.6, "r2SCAN": 3.88}, "below_conduction_band_in_HSE06_eV": 1.08}], "parts_alone": {"Sn_Hf": {"stable_charges_in_HSE06": [1, 0, -2], "charge_transition_levels": [{"transition": "(+1/0)", "above_valence_band_eV": {"HSE06": 0.16, "PBE0": 0.54}, "below_conduction_band_in_HSE06_eV": 5.53}, {"transition": "(0/-2)", "above_valence_band_eV": {"HSE06": 4.54, "PBE0": 4.94, "r2SCAN": 3.82, "r2SCAN_in_the_large_cell": 3.82}, "below_conduction_band_in_HSE06_eV": 1.15}], "levels_of_metastable_charges_between": [{"transition": "(0/-1)", "above_valence_band_eV": {"HSE06": 4.76, "PBE0": 5.17, "r2SCAN": 4.01, "r2SCAN_in_the_large_cell": 4.01}, "below_conduction_band_in_HSE06_eV": 0.92}, {"transition": "(-1/-2)", "above_valence_band_eV": {"HSE06": 4.31, "PBE0": 4.71, "r2SCAN": 3.62, "r2SCAN_in_the_large_cell": 3.63}, "below_conduction_band_in_HSE06_eV": 1.37}]}, "Sr_Hf": {"stable_charges_in_HSE06": [2, 1, 0, -2], "charge_transition_levels": [{"transition": "(+2/+1)", "above_valence_band_eV": {"HSE06": 0.38, "PBE0": 0.76, "r2SCAN": -0.19, "r2SCAN_in_the_large_cell": -0.18}, "below_conduction_band_in_HSE06_eV": 5.3}, {"transition": "(+1/0)", "above_valence_band_eV": {"HSE06": 0.59, "PBE0": 0.97, "r2SCAN": -0.08, "r2SCAN_in_the_large_cell": -0.08}, "below_conduction_band_in_HSE06_eV": 5.1}, {"transition": "(0/-2)", "above_valence_band_eV": {"HSE06": 1.21, "PBE0": 1.59, "r2SCAN": 0.41, "r2SCAN_in_the_large_cell": 0.42}, "below_conduction_band_in_HSE06_eV": 4.48}], "levels_of_metastable_charges_between": [{"transition": "(0/-1)", "above_valence_band_eV": {"HSE06": 1.33, "PBE0": 1.72, "r2SCAN": 0.38, "r2SCAN_in_the_large_cell": 0.38}, "below_conduction_band_in_HSE06_eV": 4.36}, {"transition": "(-1/-2)", "above_valence_band_eV": {"HSE06": 1.08, "PBE0": 1.47, "r2SCAN": 0.44, "r2SCAN_in_the_large_cell": 0.46}, "below_conduction_band_in_HSE06_eV": 4.6}]}}, "states": [{"method": "HSE06", "charge": 1, "stable_for_fermi_levels_eV": [0.0, 0.47], "net_spin_μB": 1, "structure": "One O lies between the sites, with 1 O at 1.46 Å, 1 Sn at 2.05 Å, 2 Hf at 2.15 to 2.84 Å and 1 Sr at 2.79 Å. One Sn lies 0.41 Å from a 7-fold site of Hf, with 6 O at 1.98 to 2.16 Å. One Sr lies 0.32 Å from a 7-fold site of Hf, with 7 O at 2.30 to 2.79 Å. A 3-fold site of O is empty, 1.06 Å from the O, 2.38 Å from the Sn and 1.76 Å from the Sr. Its largest moments, in μB, are 0.71 on O and 0.23 on O.", "energy_eV": {"HSE06": 21881.746}, "of_which_Kumagai_Oba_correction_eV": -0.057, "nearest_atoms": ["O -0.81 0.06 -0.56", "Sn -1.02 -1.52 0.73", "Sr 1.66 1.17 0.09", "O -2.08 0.02 -1.28", "O 0.82 -2.24 0.71", "O -2.12 -2.86 1.72", "O -0.14 -0.47 2.23", "O -1.72 -2.58 -0.89", "Hf -0.54 1.06 -2.44", "O -2.56 -0.18 1.42", "O 2.69 -0.25 1.58", "O 0.76 3.26 0.60", "O 1.10 2.02 -2.06", "O 3.07 -0.30 -1.21", "O 3.02 2.48 1.75", "O 3.52 2.53 -1.04", "O -1.64 2.55 -1.00", "O 0.61 -0.56 -2.87", "Hf -3.23 1.41 0.05", "O 0.20 5.40 -0.23"], "next_state_found": {"method": "HSE06", "higher_by_eV": {"HSE06": 0.93}, "net_spin_μB": 3, "structure": "One Sr lies on a 7-fold site of Hf, with 7 O at 2.36 to 2.47 Å. One Sn lies on a 7-fold site of Hf, with 7 O at 1.99 to 2.56 Å. Those two atoms are 3.43 Å apart. Its largest moments, in μB, are 0.77 on O, 0.76 on O, 0.57 on O, 0.40 on O and 0.17 on O."}}, {"method": "HSE06", "charge": 0, "stable_for_fermi_levels_eV": [0.47, 1.32], "net_spin_μB": 0, "structure": "One O lies between the sites, with 1 O at 1.46 Å, 1 Sn at 2.05 Å, 2 Hf at 2.14 to 2.83 Å and 1 Sr at 2.80 Å. One Sn lies 0.41 Å from a 7-fold site of Hf, with 6 O at 1.98 to 2.14 Å. One Sr lies 0.32 Å from a 7-fold site of Hf, with 7 O at 2.25 to 2.80 Å. A 3-fold site of O is empty, 1.07 Å from the O, 2.39 Å from the Sn and 1.76 Å from the Sr.", "energy_eV": {"HSE06": 21882.211}, "of_which_Kumagai_Oba_correction_eV": 0, "nearest_atoms": ["O -0.82 0.06 -0.56", "Sn -1.02 -1.52 0.73", "Sr 1.67 1.16 0.08", "O -2.09 0.02 -1.27", "O 0.82 -2.24 0.71", "O -2.12 -2.86 1.72", "O -0.14 -0.46 2.24", "O -1.71 -2.58 -0.89", "Hf -0.54 1.07 -2.43", "O -2.56 -0.19 1.42", "O 0.66 3.05 0.79", "O 2.70 -0.25 1.59", "O 1.10 2.03 -2.07", "O 3.09 -0.31 -1.22", "O 3.07 2.47 1.75", "O 3.53 2.54 -1.05", "O -1.63 2.54 -1.00", "O 0.61 -0.56 -2.86", "Hf -3.21 1.43 0.05"], "next_state_found": {"method": "HSE06", "higher_by_eV": {"HSE06": 0.12}, "net_spin_μB": 0, "structure": "One O lies between the sites, with 1 O at 1.45 Å, 2 Hf at 2.07 to 2.77 Å and 1 Sr at 2.57 Å. One Sr lies on a 7-fold site of Hf, with 7 O at 2.27 to 2.57 Å. One Sn lies on a 7-fold site of Hf, with 6 O at 1.96 to 2.25 Å. A 3-fold site of O is empty, 1.54 Å from the O, 1.83 Å from the Sr and 2.36 Å from the Sn."}}, {"method": "HSE06", "charge": -1, "stable_for_fermi_levels_eV": null, "net_spin_μB": 1, "structure": "One Sn lies on a 7-fold site of Hf, with 6 O at 1.99 to 2.14 Å. One Sr lies on a 7-fold site of Hf, with 7 O at 2.27 to 2.52 Å. Those two atoms are 3.84 Å apart. Its largest moments, in μB, are 0.52 on O and 0.45 on O.", "energy_eV": {"HSE06": 21883.533}, "of_which_Kumagai_Oba_correction_eV": 0.247}, {"method": "HSE06", "charge": -2, "stable_for_fermi_levels_eV": [1.32, 4.95], "net_spin_μB": 0, "structure": "One Sn lies on a 7-fold site of Hf, with 6 O at 1.95 to 2.14 Å. One Sr lies on a 7-fold site of Hf, with 7 O at 2.28 to 2.48 Å. Those two atoms are 3.85 Å apart.", "energy_eV": {"HSE06": 21884.854}, "of_which_Kumagai_Oba_correction_eV": 0.694, "nearest_atoms": ["Sn -1.40 -1.30 0.25", "Sr 1.40 1.30 -0.25", "O -0.58 0.21 -0.66", "O 0.35 -2.29 0.46", "O -2.10 -2.56 -1.25", "O -0.64 -0.53 2.06", "O -2.50 -2.75 1.34", "O -2.97 -0.11 1.09", "O 0.27 3.14 0.47", "O 2.26 -0.22 1.29", "O 0.64 2.09 -2.38", "O 2.71 -0.28 -1.56", "O 3.17 2.61 -1.39", "O 2.69 2.54 1.46", "O -2.82 -0.01 -1.69"], "next_state_found": {"method": "HSE06", "higher_by_eV": {"HSE06": 0.07}, "net_spin_μB": 0, "structure": "One Sr lies on a 7-fold site of Hf, with 7 O at 2.26 to 2.47 Å. One Sn lies on a 7-fold site of Hf, with 7 O at 2.02 to 2.56 Å. Those two atoms are 3.99 Å apart."}}, {"method": "HSE06", "charge": -3, "stable_for_fermi_levels_eV": null, "net_spin_μB": 1, "structure": "One Sn lies on a 7-fold site of Hf, with 6 O at 1.99 to 2.37 Å. One Sr lies on a 7-fold site of Hf, with 7 O at 2.26 to 2.46 Å. Those two atoms are 3.82 Å apart. Its largest moments, in μB, are 0.40 on Sn and 0.10 on O.", "energy_eV": {"HSE06": 21890.145}, "of_which_Kumagai_Oba_correction_eV": 1.275}, {"method": "HSE06", "charge": -4, "stable_for_fermi_levels_eV": [4.95, 5.69], "net_spin_μB": 0, "structure": "One Sn lies on a 7-fold site of Hf, with 7 O at 2.06 to 2.66 Å. One Sr lies on a 7-fold site of Hf, with 7 O at 2.26 to 2.54 Å. Those two atoms are 3.74 Å apart.", "energy_eV": {"HSE06": 21894.749}, "of_which_Kumagai_Oba_correction_eV": 2.033, "nearest_atoms": ["Sn -1.31 1.32 0.19", "Sr 1.31 -1.32 -0.19", "O 0.64 0.74 0.46", "O -0.43 3.12 -0.51", "O -0.81 2.03 2.27", "O -0.69 -2.31 -0.59", "O 2.13 -2.87 1.33", "O 2.57 -2.92 -1.51", "O 0.52 -0.56 -2.36", "O 3.05 -0.02 -1.36", "O 2.68 -0.12 1.57", "O -2.40 -0.29 -1.48", "O -2.84 -0.37 1.46", "O -3.30 2.60 1.30", "O -2.82 2.54 -1.62"], "next_state_found": {"method": "HSE06", "higher_by_eV": {"HSE06": 0.08}, "net_spin_μB": 0, "structure": "One Sn lies on a 7-fold site of Hf, with 7 O at 2.15 to 2.57 Å. One Sr lies on a 7-fold site of Hf, with 7 O at 2.29 to 2.48 Å. Those two atoms are 3.38 Å apart."}}], "search": {"charges_tried": [-6, -5, -4, -3, -2, -1, 0, 1, 2], "r2SCAN_relaxations_in_the_small_cell": 479, "r2SCAN_relaxations_in_the_main_cell": 57, "HSE06_relaxations": 40}, "host_crystal": {"lattice": "relaxed in r²SCAN", "primitive_cell_Å": ["5.1140 0.0000 -0.0063", "0.0000 5.1815 0.0000", "-0.8642 0.0000 5.2243"], "atoms_Å": ["Hf 0.8923 0.2168 1.5230", "Hf 3.3574 4.9648 3.6950", "Hf 3.7896 2.8075 1.0828", "Hf 0.4602 2.3740 4.1351", "O -0.1845 3.8465 2.7241", "O 4.4343 1.3350 2.4938", "O 4.0022 1.2557 5.1060", "O 0.2476 3.9258 0.1120", "O 1.6318 0.8613 3.4243", "O 2.6180 4.3202 1.7937", "O 2.1859 3.4521 4.4058", "O 2.0639 1.7294 0.8121"], "static_permittivity_in_r2SCAN_xx_yy_zz": [19.8, 18.3, 15.0], "supercells": {"small": {"atoms": 96, "nearest_image_Å": 10.6}, "main": {"atoms": 144, "nearest_image_Å": 12.4, "matrix": [[-1, 2, -1], [1, 2, 1], [2, -1, -1]], "k_point": [0.23, -0.23, -0.208]}, "large": {"atoms": 288, "nearest_image_Å": 15.9}}}, "notes_on_the_results": {"notes_with_values_in_HSE06_unless_they_name_another_method": ["Sn_Hf–Sr_Hf(+1) has more of the host's atoms off their sites than at -2, so its further carriers may be held by the rearranged host as much as by the defect.", "Sn_Hf–Sr_Hf(+1) wasn't searched in full, and its shape wasn't carried to further charges.", "Sn_Hf–Sr_Hf(0) has more of the host's atoms off their sites than at -2, so its further carriers may be held by the rearranged host as much as by the defect.", "Sn_Hf–Sr_Hf(-4) has more electrons than such parts usually hold, near the conduction band, so some may be the host's own.", "Sr_Hf(+2) has more bonds between the host's anions than at -2, so its further holes may be held by the rearranged host as much as by the defect.", "Sr_Hf(+1) has more bonds between the host's anions than at -2, so its further holes may be held by the rearranged host as much as by the defect.", "Sr_Hf(0) has more of the host's atoms off their sites than at -2, so its further carriers may be held by the rearranged host as much as by the defect.", "In HSE06 the host traps a hole by itself, 0.10 eV from the band's edge, so a further one that a defect holds no more than 0.05 eV deeper isn't counted."]}, "run_times": ["search of many r²SCAN relaxations, four at a time, in the small cell, 12 runs (96 atoms): 1,395 to 4,415 s each on 16 vCPUs (AMD EPYC).", "r²SCAN relaxation, in the main cell, 59 runs: 55 to 1,210 s each on 8 vCPUs (AMD EPYC, Intel Xeon).", "HSE06 band edges, in the primitive cell (12 atoms): 17 s on 32 vCPUs (AMD EPYC).", "r²SCAN band edges, in the primitive cell, 2 runs (12 atoms): 8 to 42 s each on 32 vCPUs (AMD EPYC).", "HSE06 relaxation, in the main cell, 41 runs: 7 to 49 s each on one H100.", "r²SCAN relaxation, in the large cell: 94 s on 32 vCPUs (AMD EPYC).", "r²SCAN relaxation, in the large cell, 5 runs: 7 to 22 s each on one H100.", "PBE0 relaxation, in the main cell, 6 runs: 6 to 14 s each on one H100.", "PBE0 band edges, in the primitive cell (12 atoms): 15 s on 32 vCPUs (AMD EPYC)."]}